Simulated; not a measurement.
{"formula": "Ba3Bi2Te2S4", "space_group": "R-3m", "property": "electronic permittivity and Born charges", "method": {"name": "HSE06 perturbation theory, with the ions held, on the structure from r²SCAN+rVV10", "program": "dft", "known_error": "In our tests of HSE06 on 19 crystals without moments, the electronic permittivity was typically 2% from the measured one, and at worst 35% too low."}, "notes": ["The structure's stability wasn't tested in HSE06.", "The remaining notes are on the crystal's structure and ground state.", "The ground state's two gaps alone don't show whether spin–orbit coupling has inverted the bands.", "Without spin–orbit coupling, the gap in r²SCAN+rVV10 of a compound of Pb, Bi or Po can be far wider than the real one, as it is in PbTe and Bi₂Te₃.", "With spin–orbit coupling a gap in r²SCAN+rVV10 is usually too narrow, unless the bands are inverted, so it needn't be nearer the real one than the gap without."], "caution": "Some of these results are doubtful; see the notes after them.", "values": {"electronic_permittivity": null, "refractive_index": null, "principal_refractive_indices": null, "birefringence": null, "reflectance_below_the_gap": null, "electronic_polarisability_Å3_per_formula_unit": null, "electronic_permittivity_tensor": null, "born_charges_e": null}, "structure": {"cell": {"a": 4.408, "c": 63.337}, "sites": [["Ba", "3a", 0, 0, 0], ["Ba", "6c", 0, 0, 0.2737], ["Bi", "6c", 0, 0, 0.4491], ["Te", "6c", 0, 0, 0.1907], ["S", "6c", 0, 0, 0.0885], ["S", "6c", 0, 0, 0.3631]], "relaxed_in": "r²SCAN+rVV10", "starting_structure": "a calculated one, made by putting other elements into a structure from the Materials Project or the Crystallography Open Database and relaxing it with the learned potential PET-OMat"}, "ground_state": {"method": "r²SCAN+rVV10", "program": "dft", "energy_above_hull_meV_per_atom": 29, "magnetic_order": "none"}, "notes_on_the_results": {"notes": ["Those differ slightly, which adds to the error of any difference between the runs, and can by itself fail a check.", "The numbers that follow are only as calculated, and are too unsure to count as results. The response to a field didn't converge with the k-points of our usual mesh, and no finer one was run.", "Electronic permittivity ε∞, with the ions held: 9.05 in the plane of a and b and 6.01 along c, with a mean of 8.04. Well below the gap and above the vibrations, the mean gives a refractive index of 2.835, and the birefringence is 0.558, with the lower index for a field along c.", "Born charges in e, as means over directions: Ba1 +2.89 (principal values +2.51, +2.51 and +3.64), Ba2 +2.79 (principal values +2.45, +2.45 and +3.47), Bi +4.48 (principal values +1.59, +5.93 and +5.93), Te −1.99 (principal values −2.78, −2.78 and −0.42), S1 −3.80 (principal values −4.28, −4.28 and −2.84), S2 −2.93 (principal values −3.62, −2.58 and −2.58).", "Where the gap without exact exchange is narrow or closed, as it is here, HSE06's electronic permittivity can be far off.", "Spin–orbit coupling more than halves the gap in r²SCAN+rVV10, so these values, which leave it out, may be far off."]}, "run_times": {"this_property": ["HSE06 single point (11 atoms, 25 k-points): 13 s on 16 vCPUs (AMD EPYC).", "HSE06 DFPT permittivity and Born charges with their ground state (11 atoms, 25 k-points): 8.2 min on 32 vCPUs (Intel Xeon).", "r²SCAN DFPT permittivity and Born charges with their ground state (11 atoms, 25 k-points): 46 s on 16 vCPUs (AMD EPYC).", "r²SCAN DFPT permittivity and Born charges with their ground state (11 atoms, 100 k-points, further k-points of its own for the field's response): 45 s on 16 vCPUs (AMD EPYC).", "Together these used 4.8 vCPU-hours."]}}